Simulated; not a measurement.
{"formula": "YRh", "space_group": "Pm-3m", "property": "relaxed structure and ground state", "method": {"name": "HSEsol", "program": "dft", "in_general": "The crystal is relaxed with density functional theory in a plane-wave PAW code, using HSEsol, a hybrid of PBEsol with a quarter of exact exchange at short range, with spin. DFT starts from a learned potential's guess (PET-MAD or PET-OMat) where that lies near the starting structure, and from the starting structure too where the guess goes far. A few collinear magnetic orders are tried wherever a moment survives, and the relaxation keeps the starting symmetry unless such an order lowers it. All this is at 0 K, for perfectly ordered crystals, without zero-point energy, spin–orbit coupling, a Hubbard U or long-range dispersion forces. Here r²SCAN relaxes each crystal first and searches its magnetic orders. HSEsol then relaxes it again on a coarser k-mesh, and its energy is corrected to the usual mesh by the change that r²SCAN shows between the two. In HSE06, where we tested it, that leaves an error of about 2 meV per atom in an insulator, and up to 20 in a metal. Where both functionals give a crystal no moments and a gap of over 0.15 eV, and r²SCAN shows that the coarser mesh displaces its structure, that is corrected in the same way.", "caveats": ["HSEsol keeps HSE06's screening length, which HSE06's authors chose partly by its agreement with 13 solids' measured band gaps."]}, "notes": ["HSEsol began from r²SCAN's result, and ran on a coarser k-mesh. Its energy is corrected to the usual mesh by the change that r²SCAN shows between the two, which in a metal leaves it uncertain by 5 to 20 meV per atom."], "structure": {"cell": {"a": 3.377}, "sites": [["Y", "1a", 0, 0, 0], ["Rh", "1b", 0.5, 0.5, 0.5]], "relaxed_in": "HSEsol", "starting_structure": "a measured one from the Crystallography Open Database", "before_relaxation": {"space_group": "Pm-3m", "cell": {"a": 3.407}, "sites": [["Y", "1a", 0, 0, 0], ["Rh", "1b", 0.5, 0.5, 0.5]]}}, "values": {"volume_Å3_per_atom": 19.25, "density_g_per_cm3": 8.27, "formation_energy_eV_per_atom": -1.013, "band_gap_eV": 0.0, "magnetic_order": "none"}, "measured": ["Measured at an unlisted temperature: a = 3.407 Å (Dwight et al., Acta Crystallographica 18, 835, 1965; COD 2310893). The relaxed volume is 2.6% smaller."], "notes_on_the_results": {"notes": ["Relaxed YRh: space group Pm-3m, 2 atoms in the primitive cell, 19.25 Å³ per atom, 8.27 g/cm³", "Neighbours: Y has 8 Rh at 2.92 Å and 6 Y at 3.38 Å. Rh has 8 Y at 2.92 Å and 6 Rh at 3.38 Å.", "Formation energy: −1.013 eV per atom, from hcp Y (space group P6_3/mmc, ferromagnetic in the lowest state that our search found in HSEsol, unlike the real metal) and fcc Rh (space group Fm-3m).", "Magnetism: no moments. No lower state with moments came from a search in r²SCAN, or from a start with high spins in HSEsol.", "r²SCAN had relaxed the crystal to 19.93 Å³ per atom.", "Band gap (HSEsol): none, so it is a metal."]}, "run_times": {"this_calculation": ["r²SCAN single point, 6 runs (2 atoms): from 3 s (1,024 k-points) to 6 s (1,372 k-points, light settings) on 4 vCPUs, summing to 27 s.", "r²SCAN relaxation, 3 runs (2 atoms, 4 steps): from 7 s to 12 s (both of those: 2,916 k-points, spin-polarised) on 4 vCPUs, summing to 27 s.", "HSEsol single point, 3 runs (2 atoms, 1,024 k-points): from 35 s (spin-polarised) to 62 s on 16 vCPUs, summing to 2.4 min.", "HSEsol relaxation (2 atoms, 1,024 k-points, 5 steps): 88 s on 16 vCPUs (AMD EPYC).", "Together these used 65 vCPU-minutes."]}}